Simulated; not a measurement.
{"formula": "WCl4", "space_group": "P-1", "property": "Bader charges", "method": {"name": "r²SCAN+U+rVV10 (U = 3 eV on W), with Bader's analysis of the density", "program": "our DFT code", "known_error": "In our tests on over 100 crystals, our DFT code's and VASP's mean charges of an element differed by 0.01 e in the median, and by about 0.3 e at most, in perchlorates, where our DFT code's match a calculation with all the electrons."}, "notes": ["A Bader charge is not an oxidation state: in a salt it's usually smaller, and in an alloy it also counts how the atoms share the space.", "Our own script averages the atoms' charges, and gives any maximum of the density on a bond between two like atoms of a non-metal or metalloid to those atoms.", "The values leave out spin–orbit coupling.", "The remaining notes are on the crystal's structure and ground state.", "The magnetic orders were compared without spin–orbit coupling, which is strong on W, and can change which is lowest.", "r²SCAN+U+rVV10 can choose the wrong magnetic order, or give one to a crystal that really has none.", "With a U, an order of the d orbitals can distort a crystal far more than it really does."], "caution": "The crystal's structure or ground state is in some doubt; see the notes after the results.", "structure": {"cell": {"a": 6.724, "b": 6.839, "c": 6.901, "alpha": 104.88, "beta": 106.7, "gamma": 115.57}, "sites": [["W", "2i", 0.2459, 0.2465, 0.0004], ["Cl", "2i", 0.0221, 0.7996, 0.8192], ["Cl", "2i", 0.0363, 0.7713, 0.3012], ["Cl", "2i", 0.4701, 0.7349, 0.6989], ["Cl", "2i", 0.4792, 0.6938, 0.1745]], "relaxed_in": "r²SCAN+U+rVV10 (U = 3 eV on W)", "starting_structure": "a calculated one from the Materials Project"}, "values": {"mean_charges_e": {"W": 2.11, "Cl": -0.53}, "mean_basin_volumes_Å3": {"W": 13.2, "Cl": 27.5}}, "ground_state": {"method": "r²SCAN+U+rVV10", "program": "our DFT code", "energy_above_hull_meV_per_atom": 31, "magnetic_order": "antiferromagnetic"}, "notes_on_the_results": {"notes": ["The remaining notes are on the crystal's structure and ground state.", "The crystal's relaxation began in space group C2/m with 10 atoms in the primitive cell, and didn't keep that symmetry.", "Another structure of this formula, one built by analogy with a form of MoCl₄, in space group P2/c, lies 29 meV per atom below the crystal.", "The gap in r²SCAN+U+rVV10 may be too narrow, but a U on Mo or W can also open a gap in a crystal that is really a metal."]}, "run_times": {"this_property": ["Our DFT code, r²SCAN+U+rVV10 single point with Bader charges (20 atoms, 90 k-points, spin-polarised): 55 s on 16 vCPUs (AMD EPYC)."]}}